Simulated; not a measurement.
{"material": "amorphous Hf₇₅Nb₂₅ oxide", "nominal_atomic_percent": {"Hf": 24.0, "Nb": 8.0, "O": 68.0}, "how_its_cells_were_made": "The learned potential PET-MAD-S 1.6 cooled 6 melts of about 100 atoms (starting temperature 4300 to 4500 K) at 94 to 99 K/ps, with its pressure corrected to DFT's, to 45% of their starting temperature, and then to 300 K in a few ps. VASP, in r²SCAN+rVV10 without spin, then relaxed each glass's atoms and volume at 0 K. Springs kept the hot anions from pairing. So fast a quench leaves more disorder than a real glass has, and the composition may really crystallise or unmix.", "cell": "Number 3 of 6. One cell's values scatter about the glass's.", "atoms_in_the_cell": {"Hf": 24, "Nb": 8, "O": 68}, "structure": {"method": "A learned potential's quench, last relaxed in r²SCAN+rVV10 by our DFT code.", "cubic_cell_side_angstrom": 10.677, "positions_angstrom": {"Hf": [[5.94, 4.75, 3.82], [5.89, 5.98, 0.85], [0.61, 6.16, 5.14], [9.98, 8.76, 3.26], [10.55, 2.99, 3.38], [8.42, 0.66, 4.53], [3.77, 1.07, 8.25], [4.76, 8.29, 9.43], [5.16, 1.09, 2.78], [2.79, 3.35, 5.21], [3.94, 3.39, 0.71], [9.66, 9.81, 9.75], [0.28, 4.9, 0.04], [9.46, 8.44, 6.6], [3.73, 6.56, 5.94], [8.03, 2.39, 8.47], [0.61, 4.06, 7.68], [5.7, 2.03, 5.93], [8.96, 5.79, 3.04], [7.42, 2.85, 1.33], [8.31, 4.91, 6.21], [1.52, 8.67, 0.79], [1.72, 7.49, 8.47], [2.23, 5.93, 2.51]], "Nb": [[2.06, 0.51, 2.95], [4.61, 8.36, 3.12], [1.31, 1.73, 0.16], [7.34, 8.85, 1.44], [5.27, 4.37, 8.49], [7.88, 6.57, 8.97], [0.69, 0.57, 6.22], [6.73, 10.15, 7.55]], "O": [[5.41, 8.15, 0.72], [6.57, 8.46, 8.38], [5.04, 5.39, 6.97], [8.47, 10.07, 2.91], [9.24, 5.57, 9.74], [1.7, 2.15, 3.92], [9.13, 8.13, 8.68], [0.57, 3.23, 9.55], [3.98, 5.27, 1.5], [9.58, 7.38, 4.86], [1.11, 9.52, 2.8], [7.9, 9.97, 0.2], [4.8, 10.24, 9.14], [1.14, 5.68, 8.95], [7.38, 4.61, 8.18], [10.22, 5.49, 6.77], [7.58, 7.19, 0.2], [0.79, 7.75, 6.68], [8.0, 0.29, 8.72], [9.7, 4.56, 4.53], [5.89, 4.01, 0.04], [3.37, 1.82, 1.94], [0.81, 8.89, 9.52], [10.1, 1.72, 5.0], [4.11, 4.94, 4.57], [2.08, 10.64, 0.81], [3.03, 7.84, 2.18], [7.31, 4.96, 2.01], [5.96, 2.47, 8.29], [10.16, 8.93, 0.96], [0.23, 6.71, 3.06], [0.49, 1.59, 1.91], [10.25, 10.24, 7.46], [9.95, 4.39, 1.82], [5.99, 9.61, 2.65], [2.37, 6.9, 4.45], [5.77, 6.24, 9.42], [6.45, 0.99, 4.3], [7.67, 9.45, 6.12], [1.82, 10.6, 4.96], [7.51, 5.81, 4.51], [0.01, 0.83, 9.93], [3.72, 10.25, 3.16], [3.09, 1.93, 9.97], [8.04, 6.76, 7.02], [4.71, 8.05, 4.93], [2.96, 7.92, 10.13], [8.43, 2.68, 10.35], [1.24, 6.47, 0.83], [2.13, 5.12, 6.42], [8.57, 2.27, 3.0], [6.71, 3.7, 5.43], [1.47, 4.53, 3.86], [3.73, 4.33, 9.45], [7.59, 1.32, 6.51], [5.59, 6.7, 2.83], [1.86, 3.76, 0.95], [5.13, 0.24, 6.78], [9.41, 3.23, 7.34], [9.98, 9.9, 5.02], [2.12, 0.36, 7.58], [4.24, 2.13, 4.51], [1.31, 2.56, 6.5], [5.58, 3.21, 2.55], [6.23, 1.3, 1.14], [8.38, 7.62, 2.52], [3.96, 2.78, 6.97], [3.6, 7.63, 7.67]]}}, "density": {"method": "The volume that VASP's r²SCAN+rVV10 gave after the learned potential's quench.", "known_error": "It was 4% from the measured density (root mean square) in 45 oxide glasses and dense films.", "g_per_cm3": 8.34}, "thermal_conductivity": {"method": "Calculated by the harmonic theory of Allen and Feldman, in r²SCAN+rVV10 without spin, by our plane-wave PAW DFT code. That relaxed the cell's atoms again at its volume, to 0.003 eV/Å, and found its force constants by perturbation theory, at 500 eV and Γ. They were interpolated to 4×4×4 wavevectors, with the long-ranged forces of the Born charges. A mode's diffusivity sums its couplings to the others by the heat flux, and we gave that sum's delta function a Gaussian's standard deviation of 1.2 meV, which is four spacings of the lower half of the modes. The modes have Bose–Einstein statistics, and the structure is frozen at every temperature. Anharmonicity, the long free paths of sound waves, any electrons' heat and a film's interfaces are left out.", "known_error": "It usually reads low, and it failed its check on films. For about 55 bulk oxide glasses at room temperature, it gave a median 0.8 of the measured value, and 0.65 to 1.1 for eight in ten. About a quarter of those were measured as diffusivities, which we multiplied by our own heat capacities. For 19 oxide and nitride films the median was 0.8 too, but that range was 0.5 to 1.6, and it predicted the changes between one laboratory's films no better than assuming none. In–Zn and In–Ga–Zn oxides read 0.45 to 0.75, and no oxide of Hf or Zr could be checked. Other temperatures are nearly unchecked, and the cold values can be much lower still, as Si₃N₄'s was at 100 K.", "at_300_k_w_per_m_k": 0.85, "along_x_y_and_z_at_300_k_w_per_m_k": [0.85, 0.814, 0.884], "by_temperature_w_per_m_k": {"100 K": 0.399, "150 K": 0.561, "200 K": 0.687, "250 K": 0.781, "300 K": 0.85, "400 K": 0.937, "500 K": 0.986, "600 K": 1.02}}, "dielectric_response": {"method": "Perturbation theory in r²SCAN+rVV10 by our DFT code, on a shifted 2×2×2 mesh, with the ions' part from the harmonic modes at Γ. One soft mode can dominate that part in a cell.", "known_error": "These weren't themselves checked against measurements. In 356 oxide cells both constants were a median 2% above those of a method in VASP, whose static constant erred by about 25% against measured oxides. That one was 1.6 to 1.8 times too high for five of nine films with much La or Zr, and only 0.4 to 0.6 of the four highest measured constants, those of Nb₂O₅, SrTa₂O₆, LaLuO₃ and a bismuth borate.", "electronic_dielectric_constant": 4.67, "static_dielectric_constant": 22.0, "mean_born_charges_e": {"Hf": 5.1, "Nb": 5.98, "O": -2.5}}, "run_times": ["r²SCAN+rVV10 relaxation, perturbation theory with a field and Allen–Feldman sums in our DFT code (100 atoms): 705 s on 16 vCPUs (AMD EPYC)."]}